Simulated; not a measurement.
{"formula": "K2CdZr3S8", "space_group": "R3m", "property": "electric field gradients and quadrupole couplings", "method": {"name": "r²SCAN+rVV10", "program": "dft", "known_error": "In our tests on 74 crystals, 83 quadrupole couplings of various elements lay typically 10% from the measured ones, and within 25% four times in five, though small ones can be far off."}, "notes": ["The gradients are for atoms at rest. Vzz is the tensor's principal value of largest size. A coupling is the size of eQVzz/h, for the isotope's tabulated quadrupole moment Q (Stone, IAEA, INDC(NDS)-0833, 2021). A site's number counts its element's sites in the structure's order.", "The remaining notes are on the crystal's structure and ground state.", "The gap in r²SCAN+rVV10 is typically 20 to 30% too narrow, by our tests."], "caution": "Some of these results are doubtful; see the notes after them.", "values": {"sites": {"K1": {"Vzz_1e21_V_per_m2": -2.27, "asymmetry": 0.0, "Vzz_axis": "along c", "isotope": "39K", "quadrupole_coupling_size_MHz": 3.3, "highest_NQR_line_MHz": 1.65}, "K2": {"Vzz_1e21_V_per_m2": -3.15, "asymmetry": 0.0, "Vzz_axis": "along c (towards a neighbouring S)", "isotope": "39K", "quadrupole_coupling_size_MHz": 4.6, "highest_NQR_line_MHz": 2.3}, "Cd": {"Vzz_1e21_V_per_m2": 1.71, "asymmetry": 0.0}, "Zr": {"Vzz_1e21_V_per_m2": 2.68, "asymmetry": 0.68, "isotope": "91Zr", "quadrupole_coupling_size_MHz": 11.4, "highest_NQR_line_MHz": 3.18}, "S1": {"Vzz_1e21_V_per_m2": -1.81, "asymmetry": 0.0, "isotope": "33S", "quadrupole_coupling_size_MHz": 3.04, "highest_NQR_line_MHz": 1.52}, "S2": {"Vzz_1e21_V_per_m2": -0.96, "asymmetry": 0.0, "isotope": "33S", "quadrupole_coupling_size_MHz": 1.61, "highest_NQR_line_MHz": 0.804}, "S3": {"Vzz_1e21_V_per_m2": 1.18, "asymmetry": 0.95, "isotope": "33S", "quadrupole_coupling_size_MHz": 1.97, "highest_NQR_line_MHz": 1.12}, "S4": {"Vzz_1e21_V_per_m2": 1.02, "asymmetry": 0.38, "isotope": "33S", "quadrupole_coupling_size_MHz": 1.71, "highest_NQR_line_MHz": 0.874}}}, "structure": {"cell": {"a": 7.51, "c": 23.481}, "sites": [["K", "3a", 0, 0, 0], ["K", "3a", 0, 0, 0.3489], ["Cd", "3a", 0, 0, 0.5067], ["Zr", "9b", 0.1644, 0.8356, 0.831], ["S", "3a", 0, 0, 0.2231], ["S", "3a", 0, 0, 0.7688], ["S", "9b", 0.161, 0.839, 0.1041], ["S", "9b", 0.1764, 0.8236, 0.5611]], "relaxed_in": "r²SCAN+rVV10", "starting_structure": "a calculated one from the Alexandria database"}, "ground_state": {"method": "r²SCAN+rVV10", "program": "dft", "energy_above_hull_meV_per_atom": 18, "magnetic_order": "none"}, "notes_on_the_results": {"notes": ["Where the asymmetry is near 1, Vzz's sign and axis say little."]}, "run_times": {"this_property": ["r²SCAN+rVV10 single point with electric field gradients (14 atoms, 100 k-points): 32 s on 4 vCPUs (Intel Xeon)."]}}